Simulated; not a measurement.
{"formula": "AgBiF4", "space_group": "P4/mmm", "property": "point defect", "of": {"defect": "interstitial F"}, "method": {"name": "r²SCAN supercell at one k-point, searched from several starting structures in PBEsol, corrected for its size, and set against HSE06's band edges", "program": "VASP 6.6.1, with our DFT code for the band edges and the permittivity, and pydefect 0.10.1 for the correction"}, "notes": ["Charges from +1 to −1 were calculated, in a supercell of 48 atoms whose images lie 9.8 Å apart. There, at one mean-value k-point, away from Γ, VASP relaxed eight defect structures with PBEsol, and then, with r²SCAN, the best at each charge that the defect held. A relaxation stops, often at its first step in the second functional, once it is predicted to gain under 4 meV more in the first or 8 meV in the second, and that gain is counted. One that runs out of steps may have up to 50 meV left. The size correction (after Kumagai and Oba) uses a static permittivity of 9 to 75 by axis.", "The band edges are HSE06's, by our DFT code, 3.8 eV apart. Aligned by the mean electrostatic potential, HSE06's valence-band top lies 1.08 eV below r²SCAN's, and its conduction-band bottom 0.45 eV above r²SCAN's, whose gap is 2.28 eV with the supercell's settings. These values leave out spin–orbit coupling, which narrows the ground state's gap by 0.49 eV. Unless it is said below, a deep level stays put while those edges move, so its depth changes by that edge's shift.", "Only its likeliest places were calculated, so a lower one may have been missed. Only the nearest neighbours are listed, so longer bonds may be left out.", "The remaining notes are on the crystal's structure and ground state.", "r²SCAN puts Cu's and Ag's filled d levels too high, so such a compound's gap is typically 1 to 2 eV too narrow, and can close.", "With spin–orbit coupling a gap in r²SCAN is usually too narrow, so it needn't be nearer the real one than the gap without."], "caution": "Some of these results are doubtful; see the notes after them.", "values": {"stable_charges": null, "transition_levels": null, "formation_energy_with_fermi_level_at_valence_band_top_eV": null, "formation_energy_with_fermi_level_in_mid_gap_eV": null}, "structure": {"cell": {"a": 3.957, "c": 5.816}, "sites": [["Ag", "1a", 0, 0, 0], ["Bi", "1d", 0.5, 0.5, 0.5], ["F", "4i", 0, 0.5, 0.2734]], "relaxed_in": "r²SCAN", "starting_structure": "a calculated one, made by putting other elements into a structure from the Materials Project or the Crystallography Open Database and relaxing it with the learned potential PET-OMat"}, "ground_state": {"method": "r²SCAN", "program": "our DFT code", "energy_above_hull_meV_per_atom": 19, "magnetic_order": "none"}, "notes_on_the_results": {"notes": ["The defect's levels aren't settled, since at a charge of +1 the whole cell rearranged. Started from the same rearrangement, the perfect supercell gains nothing that matters in PBEsol, so the rearrangement is the defect's own, and reaches too far for this cell.", "The study goes on without counting those runs of the defect, so none of the numbers below is settled. That leaves no calculated state at a charge of +1, though one there may be stable. It may lie far lower, so any formation energy below may be far too high, and any charge beyond those that were calculated is a guess. As the Fermi level rises through the gap, the defect's charge goes from 0 to −1. (0/−1) lies 1.75 eV above the valence-band top and 2.06 eV below the conduction-band bottom: its hole traps itself on a single Ag (one with 7 F neighbours). That comes from the closed shell's own orbital, counted from the band edge, which avoids the self-interaction that spreads such a carrier. This level moves with that edge, so HSE06's shift is no part of its depth.", "At a charge of −1, it has 3 Bi at 2.32 to 2.78 Å and 8 F at 2.47 to 2.65 Å. At a charge of 0 the defect has the trapped hole. 80% of its orbital is on one Ag. The Ag's 7 bonds to F, of 2.36 to 2.58 Å, change by between −0.36 and +0.10 Å.", "Formation energy, not settled: −0.15 eV with the Fermi level in mid-gap (0.01 eV at the valence-band top and −2.05 eV at the conduction-band bottom), under the conditions of growth that favour the defect most, with a chemical potential, counted from the element at 0 K, of −1.73 eV for F, in equilibrium with solid AgF from our own calculations and solid Ag₃F₄ (structure by analogy). Under the conditions that favour it least, it costs 0.28 eV more. Where the energy is below zero, the defect would form until it had moved the Fermi level. These energies put the crystal 19 meV per atom above its competing phases of other formulas, which is within the functional's error, so it is taken as level with them, which narrows the chemical potentials' range or fixes them.", "At a charge of 0 the defect can capture an electron from the conduction-band bottom, which frees 2.06 eV. Its luminescence isn't settled, since its levels aren't, so these numbers are only for information. The atoms then move, by 4.9 amu^½ Å in mass-weighted distance, and give 1.34 eV to phonons, so the emission peaks at 0.72 eV. Of that relaxation, 0.47 eV is the correction for the cell's size, mostly for the ions' polarisation beyond it. The motion and its forces are only those within the cell. By the forces that set off that motion, the phonons' mean energy is 42 meV, and so the Huang–Rhys factor is 32. That makes the band 0.56 eV wide at half its height in the cold, and 0.68 eV at 300 K. The two states' parabolas cross 0.10 eV up, which is the classical barrier to capture without light. Any error in HSE06's gap passes into these energies.", "At a charge of +1 at least one starting structure didn't settle, or rearranged the whole cell, and is left out.", "These further numbers aren't settled. A state at a charge of +1 isn't counted, since the whole cell rearranged, and some of the charge is in a band. If it is counted, then by r²SCAN's own states, at +1 and −1, without the trapped one, (+1/−1) lies 0.16 eV above the valence-band top. A carrier in a wide orbital is counted from its band edge there, and moves with it from r²SCAN to HSE06. The energy of so spread a hole depends on the cell. At its one k-point, the perfect crystal's highest filled level lies 0.05 eV below the valence-band top."], "on_the_method": {"known_error": "This sort of defect wasn't checked systematically, but donors' levels deeper than 0.1 eV were 0.4 eV from measured ones on average, and anion vacancies' 0.6 eV; formation energies were 0.5 eV off for Schottky and Frenkel pairs, nearly all in halides, and a like calculation of neutral oxygen vacancies was 0.8 eV off."}}, "run_times": {"this_property": ["Our DFT code, r²SCAN single point, 2 runs (6 atoms): 4 s (96 k-points) and 6 s (392 k-points) on 4 vCPUs (AMD EPYC).", "Our DFT code, HSE06 single point with band energies (6 atoms, 108 k-points, bands at 2 k-points): 16 s on 16 vCPUs (Intel Xeon).", "Our DFT code, r²SCAN single point with band energies (6 atoms, 216 k-points, bands at 4 k-points): 4 s on 4 vCPUs (AMD EPYC).", "Our DFT code, r²SCAN DFPT Γ-point phonons, permittivity and Born charges with their ground state (6 atoms, 150 k-points, further k-points of its own for the field's response): 51 s on 4 vCPUs (Intel Xeon).", "pydefect, finite-size charge corrections, 16 runs: 2 to 3 s each on 4 vCPUs, summing to 39 s.", "Its runs, timed or not, include those on the perfect crystal, and any on an element, but not those behind its hull of competing phases."]}}